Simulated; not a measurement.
{"formula": "Rb2LiNbS4", "space_group": "Fddd", "property": "Bader charges", "method": {"name": "r²SCAN+rVV10, with Bader's analysis of the density", "program": "our DFT code", "known_error": "In our tests on over 100 crystals, our DFT code's and VASP's mean charges of an element differed by 0.01 e in the median, and by about 0.3 e at most, in perchlorates, where our DFT code's match a calculation with all the electrons."}, "notes": ["A Bader charge is not an oxidation state: in a salt it's usually smaller, and in an alloy it also counts how the atoms share the space.", "Our own script averages the atoms' charges, and gives any maximum of the density on a bond between two like atoms of a non-metal or metalloid to those atoms.", "The remaining notes are on the crystal's structure and ground state.", "The gap in r²SCAN+rVV10 is typically 20 to 30% too narrow, by our tests."], "caution": "The crystal's structure or ground state is in some doubt; see the notes after the results.", "structure": {"origin_choice": 2, "cell": {"a": 5.816, "b": 13.294, "c": 23.58}, "sites": [["Rb", "16g", 0.125, 0.125, 0.3014], ["Li", "8a", 0.125, 0.125, 0.125], ["Nb", "8b", 0.125, 0.125, 0.625], ["S", "32h", 0.1095, 0.2758, 0.8216]], "relaxed_in": "r²SCAN+rVV10", "starting_structure": "a calculated one from the Alexandria database"}, "values": {"mean_charges_e": {"Rb": 0.85, "Li": 0.87, "Nb": 1.89, "S": -1.11}, "mean_basin_volumes_Å3": {"Rb": 29.9, "Li": 3.3, "Nb": 14.3, "S": 37.6}}, "ground_state": {"method": "r²SCAN+rVV10", "program": "our DFT code", "energy_above_hull_meV_per_atom": 28, "magnetic_order": "none"}, "notes_on_the_results": {"notes": ["The remaining notes are on the crystal's structure and ground state.", "The crystal lies 28 meV per atom above another structure of this formula, a measured one (COD 1535648) in space group P-1."]}, "run_times": {"this_property": ["Our DFT code, r²SCAN+rVV10 single point with Bader charges (16 atoms, 120 k-points): 13 s on 16 vCPUs (Intel Xeon)."]}}